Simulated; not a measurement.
{"formula": "K2Ca4Si8O21", "space_group": "P-1", "property": "electric field gradients and quadrupole couplings", "method": {"name": "r²SCAN", "program": "dft", "known_error": "In our tests on 74 crystals, 83 quadrupole couplings of various elements lay typically 10% from the measured ones, and within 25% four times in five, though small ones can be far off."}, "notes": ["The gradients are for atoms at rest. Vzz is the tensor's principal value of largest size. A coupling is the size of eQVzz/h, for the isotope's tabulated quadrupole moment Q (Stone, IAEA, INDC(NDS)-0833, 2021). A site's number counts its element's sites in the structure's order.", "The remaining notes are on the crystal's structure and ground state.", "The gap in r²SCAN is typically 20 to 30% too narrow, by our tests."], "structure": {"cell": {"a": 6.804, "b": 7.098, "c": 11.222, "alpha": 96.68, "beta": 105.39, "gamma": 109.23}, "sites": [["K", "2i", 0.2399, 0.7107, 0.932], ["Ca", "2i", 0.1312, 0.2674, 0.4595], ["Ca", "2i", 0.1614, 0.7837, 0.3169], ["Si", "2i", 0.1643, 0.2011, 0.9713], ["Si", "2i", 0.3251, 0.0969, 0.7548], ["Si", "2i", 0.3707, 0.4715, 0.2432], ["Si", "2i", 0.4009, 0.7592, 0.6127], ["O", "1a", 0, 0, 0], ["O", "2i", 0.033, 0.3154, 0.8922], ["O", "2i", 0.1116, 0.0882, 0.6487], ["O", "2i", 0.1548, 0.4126, 0.2818], ["O", "2i", 0.1724, 0.6911, 0.5022], ["O", "2i", 0.3135, 0.1212, 0.8996], ["O", "2i", 0.348, 0.3463, 0.1057], ["O", "2i", 0.3763, 0.1239, 0.4138], ["O", "2i", 0.3826, 0.8919, 0.7382], ["O", "2i", 0.414, 0.5426, 0.6532], ["O", "2i", 0.4499, 0.7173, 0.2411]], "relaxed_in": "r²SCAN", "starting_structure": "a measured one from the Crystallography Open Database"}, "values": {"sites": {"K": {"Vzz_1e21_V_per_m2": -2.26, "asymmetry": 0.44, "Vzz_axis": "at 15° to its shortest bond (to O)", "isotope": "39K", "quadrupole_coupling_size_MHz": 3.3, "highest_NQR_line_MHz": 1.7}, "Ca1": {"Vzz_1e21_V_per_m2": -3.5, "asymmetry": 0.7, "isotope": "43Ca", "quadrupole_coupling_size_MHz": 3.45, "highest_NQR_line_MHz": 0.702}, "Ca2": {"Vzz_1e21_V_per_m2": -4.57, "asymmetry": 0.67, "isotope": "43Ca", "quadrupole_coupling_size_MHz": 4.51, "highest_NQR_line_MHz": 0.92}, "Si1": {"Vzz_1e21_V_per_m2": -3.72, "asymmetry": 0.04}, "Si2": {"Vzz_1e21_V_per_m2": -3.07, "asymmetry": 0.18}, "Si3": {"Vzz_1e21_V_per_m2": -3.74, "asymmetry": 0.4}, "Si4": {"Vzz_1e21_V_per_m2": -4.63, "asymmetry": 0.44}, "O1": {"Vzz_1e21_V_per_m2": 9.49, "asymmetry": 0.16, "isotope": "17O", "quadrupole_coupling_size_MHz": 5.87, "highest_NQR_line_MHz": 1.75}, "O2": {"Vzz_1e21_V_per_m2": 3.68, "asymmetry": 0.28, "isotope": "17O", "quadrupole_coupling_size_MHz": 2.28, "highest_NQR_line_MHz": 0.674}, "O3": {"Vzz_1e21_V_per_m2": 4.22, "asymmetry": 0.14, "isotope": "17O", "quadrupole_coupling_size_MHz": 2.61, "highest_NQR_line_MHz": 0.781}, "O4": {"Vzz_1e21_V_per_m2": 3.99, "asymmetry": 0.17, "isotope": "17O", "quadrupole_coupling_size_MHz": 2.47, "highest_NQR_line_MHz": 0.737}, "O5": {"Vzz_1e21_V_per_m2": 4.37, "asymmetry": 0.19, "isotope": "17O", "quadrupole_coupling_size_MHz": 2.7, "highest_NQR_line_MHz": 0.805}, "O6": {"Vzz_1e21_V_per_m2": 7.7, "asymmetry": 0.33, "isotope": "17O", "quadrupole_coupling_size_MHz": 4.77, "highest_NQR_line_MHz": 1.4}, "O7": {"Vzz_1e21_V_per_m2": 8.37, "asymmetry": 0.26, "isotope": "17O", "quadrupole_coupling_size_MHz": 5.18, "highest_NQR_line_MHz": 1.53}, "O8": {"Vzz_1e21_V_per_m2": 3.91, "asymmetry": 0.4, "isotope": "17O", "quadrupole_coupling_size_MHz": 2.42, "highest_NQR_line_MHz": 0.704}, "O9": {"Vzz_1e21_V_per_m2": 7.35, "asymmetry": 0.45, "isotope": "17O", "quadrupole_coupling_size_MHz": 4.55, "highest_NQR_line_MHz": 1.32}, "O10": {"Vzz_1e21_V_per_m2": 6.45, "asymmetry": 0.71, "isotope": "17O", "quadrupole_coupling_size_MHz": 3.99, "highest_NQR_line_MHz": 1.11}, "O11": {"Vzz_1e21_V_per_m2": 7.68, "asymmetry": 0.41, "isotope": "17O", "quadrupole_coupling_size_MHz": 4.75, "highest_NQR_line_MHz": 1.38}}}, "ground_state": {"method": "r²SCAN", "program": "dft", "energy_above_hull_meV_per_atom": 0, "magnetic_order": "none"}, "run_times": {"this_property": ["r²SCAN single point with electric field gradients (35 atoms, 90 k-points): 12 s on 16 vCPUs (AMD EPYC)."]}}